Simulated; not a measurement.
{"formula": "Co3PdSe8", "space_group": "C2/m", "property": "relaxed structure and formation energy", "method": {"name": "r²SCAN+rVV10", "program": "dft", "known_error": "On layered crystals in our tests, it missed measured formation enthalpies by 0.08 eV per atom and volumes by 1.9% on average. Its competing phases and elements may have used any of our builds. Put on one zero, their energies agreed within 0.13 meV per atom in nine of ten, but about one magnetic run in fifty ended in another state."}, "notes": ["A learned potential took the relaxation's first steps, and DFT finished it. No distortion of lower symmetry was looked for, except any that an order of spins or orbitals brings, so the crystal may be unstable against one.", "The hull is built from a list of measured and predicted phases of these elements, in the same method. Most of those were relaxed by a learned potential and then loosely by DFT, which in a few left the potential's cell as it was.", "In our tests the cohesive energies of 22 transition metals missed by 0.4 eV per atom on average, and a compound carries its elements' errors in proportion.", "The states at the Fermi level are averaged over about 0.1 eV.", "A label such as Co1 counts that element's sites, in the structure's order.", "Our list of phases has no other structure of this formula, so none was compared."], "values": {"formation_energy_eV_per_atom": -0.312, "energy_above_hull_meV_per_atom": 42, "cohesive_energy_eV_per_atom": 3.73, "band_gap_eV": 0.0, "states_at_fermi_level_per_eV_per_atom": 0.52, "unenhanced_sommerfeld_coefficient_mJ_per_K2_per_mol_of_atoms": 1.22, "density_g_per_cm3": 6.94, "volume_Å3_per_atom": 18.25, "magnetic_order": "none", "dimensions_of_bonding": 2, "is_polar": false, "nearest_neighbours_Å": {"Co–Se": 2.36, "Pd–Se": 2.48}, "neighbours": {"Co1": "6 Se (4 at 2.36 and 2 at 2.39 Å) [CoSe₆ octahedron, angles 83 to 97°]", "Co2": "6 Se (4 at 2.36 and 2 at 2.38 Å) [CoSe₆ octahedron, angles 83 to 97°]", "Pd": "6 Se (4 at 2.48 and 2 at 2.49 Å) [PdSe₆ octahedron, angles 83 to 97°]", "Se1": "3 Co (2 at 2.38 and 1 at 2.39 Å)", "Se2": "2 Co at 2.36 Å and 1 Pd at 2.49 Å", "Se3": "2 Co at 2.36 Å and 1 Pd at 2.48 Å"}, "shortest_distances_of_other_pairs_Å": {"Co–Co": 3.55, "Co–Pd": 3.55}, "lowest_mixture_of_other_formulas": [{"formula": "CoSe2", "space_group": "Pnnm", "share_of_atoms": 0.75, "formation_energy_eV_per_atom": -0.363, "structure_is_from": "the Materials Project"}, {"formula": "PdSe2", "space_group": "P-3m1", "share_of_atoms": 0.25, "formation_energy_eV_per_atom": -0.323, "structure_is_by_analogy": true}], "energy_above_that_mixture_meV_per_atom": 42}, "structure": {"cell": {"a": 10.052, "b": 7.091, "c": 7.899, "beta": 128.91}, "sites": [["Co", "2a", 0, 0, 0], ["Co", "4f", 0.25, 0.25, 0.5], ["Pd", "2b", 0, 0.5, 0], ["Se", "4i", 0.0474, 0, 0.3364], ["Se", "4i", 0.4486, 0, 0.6473], ["Se", "8j", 0.2109, 0.2381, 0.1727]], "relaxed_in": "r²SCAN+rVV10", "before_relaxation": {"source": "a calculated one from the Alexandria database", "space_group": "C2/m", "cell": {"a": 10.15, "b": 7.171, "c": 7.986, "beta": 128.76}, "sites": [["Co", "2a", 0, 0, 0], ["Co", "4f", 0.25, 0.25, 0.5], ["Pd", "2b", 0, 0.5, 0], ["Se", "4i", 0.0483, 0, 0.3358], ["Se", "4i", 0.4465, 0, 0.6454], ["Se", "8j", 0.2104, 0.2369, 0.1739]]}}, "notes_on_the_results": {"notes": ["Through its 6 Se, each Co shares edges with 4 Co and 2 Pd. Through its 6 Se, Pd shares edges with 6 Co.", "The strongest bonds, judged by their lengths, form layers, and the shortest contact between those is Se–Se at 3.08 Å.", "The formation energy is relative to ferromagnetic fcc Co (lower in r²SCAN+rVV10 than its usual form), fcc Pd (ferromagnetic in r²SCAN+rVV10, unlike the real metal; the moments lower that metal by about 10 meV per Pd atom) and trigonal Se.", "The PdSe₂ in the mixture lies 9 meV per atom below a measured form, which is in space group Pbca (COD 1539273).", "No lower state came from starting with parallel or opposed spins."]}, "run_times": {"relaxation_and_ground_state": ["The learned potential PET-OMat, first guess at the structure, which DFT may not use (12 atoms): 7 s on 4 vCPUs (Intel Xeon).", "r²SCAN+rVV10 single point (12 atoms, 45 k-points, spin-polarised): 19 s on 4 vCPUs (AMD EPYC).", "r²SCAN+rVV10 single point, 15 runs (light settings): from 8 s (12 atoms, 192 k-points) to 64 s (24 atoms, 90 k-points, spin-polarised) on 16 vCPUs, summing to 7.0 min.", "r²SCAN+rVV10 relaxation, 2 runs (12 atoms): 22 s (180 k-points, 6 steps) and 29 s (392 k-points, 4 steps) on 16 vCPUs (AMD EPYC).", "r²SCAN+rVV10 single point with band energies (12 atoms, 192 k-points, bands at 297 k-points): 27 s on 16 vCPUs (AMD EPYC).", "Together these used 2.2 vCPU-hours."]}}